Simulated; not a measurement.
{"material": "I4/mmm NbPd₃(001) on Pm-3m NdZn(110)", "family": "joints between two conductors", "design": {"substrate": "NdZn", "film": "NbPd3", "fit": 1}, "method": "One abrupt interface between two stoichiometric slabs in vacuum, at 0 K, with the film strained to the substrate. Indices are on the axes of each space group's standard setting. Each crystal was relaxed beforehand in r²SCAN+rVV10 in VASP. The learned potential PET-MAD ranked its faces and endings, and with D3 chose the arrangement, and but for magnetic metals and some other magnets set the film's thinning and inner displacements and each slab's far face, which DFT holds as they are. r²SCAN+rVV10 in our DFT code (PAW, 480 eV, dipole correction) relaxed up to 6 Å on each side of the interface, and the same atoms of each slab alone, for up to three pairs of endings. The values are those of the pair with the highest work of separation less the cost of its two cuts, which is the potential's less what the bare slabs gain in DFT.", "check_against_measurements": {"summary": "The works were compared with published values for 30 pairs. The 6 pairs of solid elements, whose values rest on estimated surface energies, were 0.27 J/m² off (root mean square), but the 24 of a metal on a carbide, nitride or boride, mostly measured as liquid drops and then raised by 28% (the median by which the solid metals' calculated surface energies exceed their liquids' measured surface tensions), were 1.3 J/m² too high on average, and their differences hardly beat predicting none (1.15 against 1.26 J/m²). The work functions of 41 faces, nearly all of elements, were 0.31 eV off, and 0.11 eV too low on average. Works between other compounds, and the distance, are unchecked. About a fifth of the library was added after this comparison: most of its magnets, ordered alloys and semimetals, every crystal of over 24 atoms, and those with Pr, Nd or a noble gas.", "properties": {"work of separation": {"bar": "missed, with an error in a change of 1.18 J/m², against a bar of 0.45 and 1.44 for predicting no change", "least_change_taken_as_resolved": "1.45 J/m²"}, "contact potential": {"bar": "missed, with an error in a change of 0.41 eV, against a bar of 0.30 and 0.82 for predicting no change", "least_change_taken_as_resolved": "0.45 eV"}}}, "warnings": ["The 4f electrons of Nd are held in the core, as for a trivalent atom, by pslibrary's PAW files with an added f projector that was set by agreement with VASP.", "Nothing tests whether the two crystals would react, or whether this interface could be grown. Other faces, endings or oxygen contents can give very different values."], "caution": "Some of these results are doubtful; see the notes after them.", "substrate": {"formula": "NdZn", "space_group": "Pm-3m", "lattice_lengths_A": [3.652, 3.652, 3.652], "face": "(110)", "cells_in_the_ending": 1, "outer_planes_before_relaxing": "NdZn, NdZn at 2.6 Å", "bare_work_function_eV": 3.45}, "film": {"formula": "NbPd3", "space_group": "I4/mmm", "lattice_lengths_A": [3.896, 3.896, 7.995], "face": "(001)", "cells_in_the_ending": 1, "outer_planes_before_relaxing": "NbPd, Pd₂ at 2.0 Å", "note": "The lattice lengths are the unstrained crystal's, and the bare levels the strained film's.", "bare_work_function_eV": 4.74}, "fit": "6 cells of NbPd₃(001) on 5 of NdZn(110), with [120] along [1-1-2], in 94.3 Å² and 122 atoms; the film is strained by +4.8% and −1.2% in the plane and −1.7% along its normal", "values": {"work_of_separation_J_per_m2": 3.13, "shortest_distance_across_A": 2.52, "contact_potential_eV": 1.29}, "standard_errors": {}, "definitions": {"work_of_separation_J_per_m2": "The energy to part the interface into two relaxed slabs, with the film still strained.", "shortest_distance_across_A": "The shortest distance between an atom of the substrate and one of the film.", "contact_potential_eV": "The film's work function less the substrate's, on the bare faces that join."}, "search": ["the learned potential PET-MAD, with D3's dispersion, relaxed 32 placings of 2 pairs of endings, and has a work of separation of 3.21 J/m² for this one", "NdZn ends, before relaxing and in one cell of its face, in NdZn, NdZn at 2.6 Å", "NbPd₃ ends, before relaxing and in one cell of its face, in NbPd, Pd₂ at 2.0 Å", "the potential has no spin, and was given La in place of Nd"], "other_endings": ["in the same DFT with NbPd₃ ending in Pd₂, NbPd at 2.0 Å, which ranks 0.09 J/m² behind: contact potential +0.96 eV and work of separation 3.03 J/m² (its joined cell's furthest atom, of Zn, moved 0.88 Å)"], "bonding": "shortest distance across 2.52 Å (Pd–Zn, the film's atom first); contacts within 1.17 times their covalent radii and 0.7 Å of both atoms' shortest: Pd–Zn 8.5 per nm² at 2.52–2.91 Å, Nb–Zn 10.6 per nm² at 2.66–3.08 Å, Pd–Nd 7.4 per nm² at 2.78–3.15 Å, Nb–Nd 7.4 per nm² at 3.08–3.50 Å", "structure": {"cell_A": [[-7.304, 5.165, 0.0], [-3.652, -10.329, 0.0], [0.0, 0.0, 38.4]], "symbols": "Nd Zn Nd Zn Nd Zn Nd Zn Nd Zn Nd Zn Nd Zn Nd Zn Nd Zn Nd Zn Nd Zn Nd Zn Nd Zn Nd Zn Nd Zn Nd Zn Nd Zn Nd Zn Nd Zn Nd Zn Nd Zn Nd Zn Nd Zn Nd Zn Nd Zn Pd Pd Nb Pd Pd Pd Nb Pd Pd Pd Nb Pd Pd Pd Nb Pd Pd Pd Nb Pd Pd Pd Nb Pd Pd Pd Nb Pd Pd Pd Nb Pd Pd Pd Nb Pd Pd Pd Nb Pd Pd Pd Nb Pd Pd Pd Nb Pd Pd Pd Nb Pd Pd Pd Nb Pd Pd Pd Nb Pd Pd Pd Nb Pd Pd Pd Nb Pd Pd Pd Nb Pd", "substrate_atoms": 50, "positions_from_the_learned_potential_A": [[-7.3, -5.18, 7.7], [-5.47, -2.6, 7.98], [-7.31, -2.58, 10.54], [-5.47, -5.16, 10.24], [-7.3, -5.16, 13.12], [-5.48, -2.58, 13.12], [-7.48, -2.77, 15.96], [-5.49, -5.19, 15.65], [-6.72, -6.07, 18.38], [-5.64, -3.17, 18.93], [-7.3, -0.02, 7.7], [-5.47, 2.57, 7.98], [-7.31, 2.58, 10.54], [-5.47, 0.0, 10.24], [-7.3, 0.0, 13.12], [-5.48, 2.58, 13.12], [-7.6, 2.66, 15.92], [-5.64, -0.13, 15.61], [-7.06, -0.29, 18.37], [-6.04, 2.44, 18.98], [-3.65, -5.18, 7.7], [-1.82, -2.6, 7.98], [-3.65, -2.58, 10.54], [-9.12, 0.0, 10.24], [-3.65, -5.16, 13.12], [-1.83, -2.58, 13.12], [-3.88, -2.53, 16.06], [-9.08, -0.09, 15.55], [-3.03, -4.76, 18.23], [-1.64, -2.15, 19.01], [-3.65, -0.02, 7.7], [-5.47, -7.76, 7.98], [-3.65, 2.58, 10.54], [-1.82, 0.0, 10.24], [-3.65, 0.0, 13.12], [-5.48, -7.75, 13.12], [-4.17, 2.5, 15.83], [-1.94, 0.09, 15.69], [-3.48, 0.48, 18.44], [-3.85, -7.39, 19.21], [-7.3, 5.15, 7.7], [-9.13, -2.6, 7.98], [-3.65, -7.75, 10.54], [-9.12, -5.16, 10.24], [0.0, 0.0, 13.12], [-9.13, -2.58, 13.12], [-3.88, -7.75, 15.91], [-9.22, -5.17, 15.6], [-10.53, -5.03, 18.36], [-8.43, -2.92, 19.09], [-1.86, -2.01, 30.7], [-0.94, 0.57, 30.7], [-7.33, 4.01, 28.9], [-2.77, -0.29, 28.87], [-0.94, 0.57, 26.9], [-1.86, -2.01, 26.89], [-2.76, -0.3, 24.96], [-7.33, 4.0, 24.95], [-1.84, -2.07, 22.99], [-0.93, 0.55, 23.01], [-7.29, 3.87, 21.15], [-2.57, -0.35, 20.93], [-3.68, -7.18, 30.7], [-2.77, -4.6, 30.7], [-9.16, -1.15, 28.9], [-4.6, -5.46, 28.87], [-2.77, -4.6, 26.9], [-3.68, -7.18, 26.89], [-4.62, -5.44, 24.95], [-9.19, -1.14, 24.92], [-3.73, -7.16, 22.98], [-2.84, -4.58, 22.91], [-9.25, -1.17, 21.11], [-4.75, -5.34, 20.71], [-5.51, -3.73, 30.7], [-4.6, -1.15, 30.7], [-3.68, -2.87, 28.9], [-6.43, -2.01, 28.87], [-4.6, -1.15, 26.9], [-5.51, -3.74, 26.89], [-6.41, -2.0, 24.95], [-3.69, -2.87, 24.94], [-5.51, -3.7, 22.94], [-4.55, -1.15, 22.94], [-3.71, -2.81, 20.99], [-6.51, -1.86, 20.95], [-7.33, -0.29, 30.7], [-6.42, 2.29, 30.7], [-5.51, 0.57, 28.9], [-8.25, 1.43, 28.87], [-6.42, 2.29, 26.9], [-7.34, -0.29, 26.89], [-8.27, 1.41, 24.97], [-5.49, 0.55, 24.94], [-7.36, -0.26, 23.01], [-6.4, 2.27, 23.02], [-5.48, 0.64, 21.13], [-8.23, 1.29, 20.83], [-3.68, 1.43, 30.7], [-6.42, -6.32, 30.7], [-5.51, -8.04, 28.9], [-4.6, 3.15, 28.87], [-6.42, -6.32, 26.9], [-3.68, 1.43, 26.89], [-4.57, 3.16, 24.97], [-5.52, -8.03, 24.94], [-3.67, 1.43, 22.99], [-6.4, -6.29, 22.95], [-5.54, -8.08, 21.12], [-8.12, -7.12, 20.86], [-9.16, -5.46, 30.7], [-8.25, -2.87, 30.7], [-7.33, -4.59, 28.9], [-10.08, -3.74, 28.87], [-8.25, -2.87, 26.9], [-9.16, -5.46, 26.89], [-10.08, -3.74, 24.96], [-7.32, -4.58, 24.94], [-9.13, -5.48, 23.01], [-8.26, -2.86, 23.01], [-7.39, -4.49, 21.09], [-10.1, -3.8, 21.03]], "relaxed_positions_A": [[-7.3, -5.18, 7.7], [-5.47, -2.6, 7.98], [-7.31, -2.58, 10.54], [-5.47, -5.16, 10.24], [-7.3, -5.16, 13.12], [-5.48, -2.58, 13.12], [-7.34, -2.7, 15.77], [-5.46, -5.16, 15.62], [-6.89, -6.04, 18.23], [-5.8, -3.09, 18.64], [-7.3, -0.02, 7.7], [-5.47, 2.57, 7.98], [-7.31, 2.58, 10.54], [-5.47, 0.0, 10.24], [-7.3, 0.0, 13.12], [-5.48, 2.58, 13.12], [-7.35, 2.57, 15.8], [-5.55, -0.08, 15.58], [-7.31, -0.18, 18.22], [-6.02, 2.48, 18.73], [-3.65, -5.18, 7.7], [-1.82, -2.6, 7.98], [-3.65, -2.58, 10.54], [-9.12, 0.0, 10.24], [-3.65, -5.16, 13.12], [-1.83, -2.58, 13.12], [-3.73, -2.5, 15.87], [-9.09, 0.03, 15.51], [-3.33, -4.73, 18.09], [-1.73, -2.22, 18.74], [-3.65, -0.02, 7.7], [-5.47, -7.76, 7.98], [-3.65, 2.58, 10.54], [-1.82, 0.0, 10.24], [-3.65, 0.0, 13.12], [-5.48, -7.75, 13.12], [-3.77, 2.52, 15.52], [-1.85, -0.0, 15.6], [-3.76, 0.24, 18.25], [-3.86, -7.38, 18.97], [-7.3, 5.15, 7.7], [-9.13, -2.6, 7.98], [-3.65, -7.75, 10.54], [-9.12, -5.16, 10.24], [0.0, 0.0, 13.12], [-9.13, -2.58, 13.12], [-3.68, -7.72, 15.77], [-9.08, -5.2, 15.64], [-10.87, -5.05, 18.15], [-8.56, -3.0, 18.77], [-1.92, -2.0, 30.45], [-1.01, 0.58, 30.45], [-7.4, 4.03, 28.64], [-2.84, -0.28, 28.62], [-1.01, 0.58, 26.65], [-1.93, -2.0, 26.64], [-2.83, -0.29, 24.71], [-7.4, 4.03, 24.7], [-1.91, -2.06, 22.76], [-0.99, 0.56, 22.74], [-7.33, 3.85, 20.88], [-2.58, -0.37, 20.68], [-3.75, -7.16, 30.45], [-2.84, -4.58, 30.45], [-9.22, -1.14, 28.64], [-4.67, -5.44, 28.62], [-2.84, -4.58, 26.65], [-3.75, -7.16, 26.64], [-4.68, -5.43, 24.7], [-9.26, -1.11, 24.68], [-3.81, -7.16, 22.74], [-2.92, -4.57, 22.66], [-9.37, -1.18, 20.88], [-4.83, -5.38, 20.53], [-5.58, -3.72, 30.45], [-4.66, -1.14, 30.45], [-3.75, -2.86, 28.64], [-6.49, -2.0, 28.62], [-4.66, -1.14, 26.65], [-5.58, -3.72, 26.64], [-6.49, -1.99, 24.71], [-3.76, -2.86, 24.69], [-5.58, -3.68, 22.69], [-4.64, -1.14, 22.69], [-3.8, -2.76, 20.71], [-6.67, -1.81, 20.64], [-7.4, -0.28, 30.45], [-6.49, 2.31, 30.45], [-5.57, 0.59, 28.64], [-8.32, 1.44, 28.62], [-6.49, 2.31, 26.65], [-7.4, -0.28, 26.64], [-8.33, 1.43, 24.72], [-5.56, 0.56, 24.7], [-7.43, -0.25, 22.75], [-6.47, 2.29, 22.8], [-5.54, 0.67, 20.9], [-8.32, 1.3, 20.6], [-3.75, 1.45, 30.45], [-6.49, -6.3, 30.45], [-5.57, -8.02, 28.64], [-4.67, 3.17, 28.62], [-6.49, -6.3, 26.65], [-3.75, 1.44, 26.64], [-4.64, 3.17, 24.73], [-5.58, -8.03, 24.7], [-3.71, 1.43, 22.74], [-6.48, -6.29, 22.7], [-5.6, -8.08, 20.86], [-8.2, -7.13, 20.66], [-9.23, -5.44, 30.45], [-8.32, -2.86, 30.45], [-7.4, -4.58, 28.64], [-10.15, -3.72, 28.62], [-8.32, -2.86, 26.65], [-9.23, -5.44, 26.64], [-10.14, -3.72, 24.72], [-7.39, -4.58, 24.69], [-9.2, -5.46, 22.73], [-8.35, -2.83, 22.78], [-7.42, -4.44, 20.89], [-10.15, -3.82, 20.74]], "largest_force_eV_per_A": 0.075}, "notes_on_the_results": {"warnings": ["The joined cell has rearranged, moving an atom of Zn in NdZn by 1.8 Å, and another search could end elsewhere."]}, "run_times": ["structure search with the learned potential PET-MAD and D3 (122 atoms): 234 s on 16 vCPUs (AMD EPYC).", "r²SCAN+rVV10 relaxation of a slab in our DFT code, 5 runs (50 to 122 atoms): 76 to 934 s each on 16 vCPUs (AMD EPYC, Intel Xeon).", "r²SCAN+rVV10 single point of a slab in our DFT code, 5 runs (50 to 122 atoms): 70 to 500 s each on 16 vCPUs (AMD EPYC, Intel Xeon)."]}